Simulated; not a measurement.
{"formula": "YCu3Mn4O12", "space_group": "Im-3", "property": "magnetic moments under pressure", "method": {"name": "r²SCAN+U (U = 1.7 eV on Mn), from cells of slightly less and more volume with the shape and atoms relaxed, at 0 K", "program": "dft", "known_error": "In our tests of r²SCAN on three strongly magnetic metals, the net moment's fall with pressure was within 12% of the measured one in two of them, but three times too small in YFe₂, and in 29 crystals whose d ln m/d ln V was 1 or more, another meta-GGA found no magnetic order in half, and typically differed by a factor of two in the rest."}, "notes": ["The remaining notes are on the crystal's structure and ground state.", "r²SCAN binds monovalent Cu in oxides too weakly against divalent Cu and the metal, by about 0.1 eV for each Cu atom in our test against measurement. So it makes Cu₂O unstable against CuO and Cu, though the real one is stable.", "r²SCAN+U can choose the wrong magnetic order, or give one to a crystal that really has none."], "caution": "The crystal's structure or ground state is in some doubt; see the notes after the results.", "values": {"log_moment_slope_with_log_volume": 0.75, "hydrostatic_bulk_modulus_GPa": 219}, "structure": {"cell": {"a": 7.256}, "sites": [["Y", "2a", 0, 0, 0], ["Cu", "6b", 0, 0.5, 0.5], ["Mn", "8c", 0.25, 0.25, 0.25], ["O", "24g", 0, 0.1772, 0.298]], "relaxed_in": "r²SCAN+U (U = 1.7 eV on Mn)", "starting_structure": "a measured one from the Crystallography Open Database"}, "ground_state": {"method": "r²SCAN+U", "program": "dft", "energy_above_hull_meV_per_atom": 11, "magnetic_order": "ferrimagnetic"}, "notes_on_the_results": {"notes": ["With 2% less and more volume (steps of 0.02 in ln V), and the shape and atoms relaxed, in the same magnetic order, the pressure changes by +4.60 and −4.18 GPa, which is a bulk modulus of 219 GPa.", "The integral of the spin density's size, which is 0.85 μB per atom, changes by −1.45% when squeezed and by +1.55% when stretched, so d ln m/d ln V is 0.75. The net moment doesn't change.", "The remaining notes are on the crystal's structure and ground state.", "The crystal comes out as a metal with its U, which suits insulators: a U favours moments, and an order of charges or orbitals that would open a gap can be missed."]}, "run_times": {"this_property": ["r²SCAN+U relaxation in a fixed cell, 3 runs (20 atoms, 8×8×8 k-mesh, spin-polarised): from 20 s (2 steps) to 26 s (3 steps) on 16 vCPUs (AMD EPYC), summing to 68 s."]}}